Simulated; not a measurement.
{"formula": "Ni6ZnAl", "space_group": "P-6m2", "property": "electric field gradients and quadrupole couplings", "method": {"name": "r²SCAN", "program": "our DFT code", "known_error": "In our tests on 74 crystals, none a known magnet or with a U, 83 quadrupole couplings lay typically 10% from the measured ones, but small ones can be far off, and in four salts with nearly degenerate d orbitals Fe's Mössbauer splittings were mostly 1.6 to 3 times too large."}, "notes": ["The gradients are for atoms at rest. Vzz is the tensor's principal value of largest size. A coupling is the size of eQVzz/h, for the isotope's tabulated quadrupole moment Q (Stone, IAEA, INDC(NDS)-0833, 2021). A site's number counts its element's sites in the structure's order.", "The gradients are those of the magnetic state, whose order, uneven filling of the orbitals or slight distortion can give a site a gradient or an asymmetry that the structure's symmetry forbids. Where it makes a site's atoms differ, the largest is given. An NQR line leaves out the hyperfine field of that order, which would split it.", "The remaining notes are on the crystal's structure and ground state.", "r²SCAN can give a metal moments that are too large, or that the real one lacks, and can choose the wrong order."], "caution": "Some of these results are doubtful; see the notes after them.", "values": {"sites": {"Ni1": {"Vzz_1e21_V_per_m2": 1.01, "asymmetry": 0.59, "isotope": "61Ni", "quadrupole_coupling_size_MHz": 3.94, "highest_NQR_line_MHz": 2.08}, "Ni2": {"Vzz_1e21_V_per_m2": -1.19, "asymmetry": 0.17, "isotope": "61Ni", "quadrupole_coupling_size_MHz": 4.67, "highest_NQR_line_MHz": 2.35}, "Zn": {"Vzz_1e21_V_per_m2": -0.02}, "Al": {"Vzz_1e21_V_per_m2": -0.13, "asymmetry": 0.0, "Vzz_axis": "along c", "isotope": "27Al", "quadrupole_coupling_size_MHz": 0.464, "highest_NQR_line_MHz": 0.139}}}, "structure": {"cell": {"a": 5.014, "c": 4.049}, "sites": [["Ni", "3j", 0.5028, 0.4972, 0], ["Ni", "3k", 0.8311, 0.1689, 0.5], ["Zn", "1a", 0, 0, 0], ["Al", "1d", "1/3", "2/3", 0.5]], "relaxed_in": "r²SCAN", "starting_structure": "a calculated one from the Open Quantum Materials Database"}, "ground_state": {"method": "r²SCAN", "program": "our DFT code", "energy_above_hull_meV_per_atom": 25, "magnetic_order": "ferromagnetic"}, "notes_on_the_results": {"notes": ["By Löwdin's projections, Al's p orbital along the axis of Vzz holds 0.93 electrons, and the two across it 0.91 each on average. These counts move charge from anions to cations, so they compare only between sites with like neighbours, and to about 0.03 electron. In our tests an imbalance of under 0.2 electron followed the gradient poorly.", "The gradient at Ni1 and Ni2 is less sure than the known error says. In our repeats of gradients over 0.3 × 10²¹ V/m² that passed our other checks, our DFT code's and VASP's sizes differed by over a quarter at 17 of 48 sites of Ni and 12 of 44 of Ir, against 4% of all others.", "At Ni1, Ni2 and Zn, a coarser mesh of k-points may change the gradient by up to a quarter, or by 0.04 × 10²¹ V/m² where it is small.", "At Zn the asymmetry comes out as 0.00, and 67Zn's coupling and highest NQR line as 0.056 and 0.017 MHz. Only Vzz is given as a value, and it shows only that the gradient is near zero, since in a metal so small a one may be mostly the k-mesh's noise.", "The remaining notes are on the crystal's structure and ground state.", "Another structure of this formula, one from Alexandria in space group P4/mmm, lies 13 meV per atom below the crystal."]}, "run_times": {"this_property": ["Our DFT code, r²SCAN single point with electric field gradients, 2 runs (8 atoms, spin-polarised): 80 s (2,704 k-points) and 89 s (5,120 k-points) on 16 vCPUs (Intel Xeon).", "Our DFT code, r²SCAN single point (8 atoms, 1,200 k-points, spin-polarised): 3.9 min on 4 vCPUs (Intel Xeon).", "Together these used 61 vCPU-minutes."]}}